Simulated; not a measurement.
{"formula": "K6CaCl8", "space_group": "Fm-3m", "property": "band gap", "method": {"name": "HSE06, without phonons or spin–orbit coupling, but for the values that name the coupling", "program": "dft"}, "structure": {"cell": {"a": 12.403}, "sites": [["K", "24d", 0, 0.25, 0.25], ["Ca", "4a", 0, 0, 0], ["Cl", "8c", 0.25, 0.25, 0.25], ["Cl", "24e", 0.2213, 0, 0]], "relaxed_in": "r²SCAN+rVV10", "starting_structure": "a guess, made by putting other elements into another crystal's structure, and relaxing or resizing it with learned potentials"}, "values": {"band_gap_eV": 6.7, "gap_type": "direct", "valence_top_at": "Γ", "conduction_bottom_at": "Γ", "least_direct_gap_eV": 6.7, "band_gap_with_spin_orbit_eV": 6.66}, "ground_state": {"method": "r²SCAN+rVV10", "program": "dft", "energy_above_hull_meV_per_atom": 9, "band_gap_eV": 5.92, "magnetic_order": "none"}, "notes_on_the_results": {"notes": ["The gap with spin–orbit coupling is HSE06's, less the 0.04 eV that the coupling takes from the gap in r²SCAN on this structure."], "on_the_method": {"known_error": "In our tests on 19 halides to which it gave over 6 eV, HSE06 was 2 eV narrower than the measured gap on average."}}, "run_times": {"this_property": ["HSE06 single point with band energies (15 atoms, 16 k-points, bands at 2 k-points): 20 s on 16 vCPUs (Intel Xeon).", "r²SCAN single point, 2 runs (15 atoms): 8 s (3×3×3 k-mesh) and 13 s (5×5×5 k-mesh) on 4 vCPUs (Intel Xeon).", "r²SCAN single point with band energies, 2 runs (15 atoms, 3×3×3 k-mesh): 9 s (bands at 2 k-points) and 19 s (bands at 22 k-points) on 4 vCPUs (Intel Xeon).", "r²SCAN+SOC single point with band energies (15 atoms, 3×3×3 k-mesh, with a search for the band edges over many further k-points): 15 s on 16 vCPUs (Intel Xeon).", "Together these used 13 vCPU-minutes.", "Of these, the runs added for a study of the band edges with spin–orbit coupling (methods run: r²SCAN, r²SCAN+SOC) used 7.3 vCPU-minutes.", "A calculation may also rest on runs that weren't added for it."]}}